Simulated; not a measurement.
{"film": "amorphous Ga–Zn oxide (Ga:Zn = 1:1)", "defect": "one added H", "method": "Plane-wave PAW DFT in VASP 6.6.1, with the potentials In_d, Ga_d_GW, Zn, O and H, at 450 eV, in a periodic amorphous cell of about 72 metal atoms, made self-consistent at the one k-point (¼, ¼, ¼). Each run begins with a rough one in PBEsol, which in a charged cell gives a BRMIX warning, as it starts from neutral atoms. Every run is a single point at a structure that r²SCAN relaxed in our DFT code, in a cell that a learned potential had quenched. A defect's structure is a minimum from a search about one site. It needn't be the lowest there, nor its charge the stable one. The cell has one defect for about 100 O, and a uniform background cancels any charge. Its O are matched to the perfect film's by the least movement, which also names any vacant site, and a distance from the defect is from the nearest of that site and its H. r²SCAN and LAK are meta-GGAs, and HSE06 is a screened hybrid. A shift is a core electron's binding energy, as XPS sees it, less its element's mean in the perfect cell. An initial-state shift has no hole, and is that of the depth of r²SCAN's 1s level, for the metals too. A shift with the hole comes from the cost in total energy of taking an electron from one atom's O 1s, In 3d, Ga 2p or Zn 2p shell and out of the cell, while the valence electrons relax, without spin, and the atoms and the other core electrons are held. That cost less the 1s level's depth is set against its mean over eight O, or two atoms of that metal, drawn at random from the perfect cell, and the difference is added to the initial-state shift. A defect's cell is aligned with the perfect one on the levels of the half of the atoms that lie furthest from the defect. The atoms described are any hydroxyl's O, the nearest metal to any H on metal and, where electrons are trapped, the nearby metal or pair of metals whose spheres gain most s electrons in r²SCAN. Beside an H, those must also match the metals that hold the electrons in our DFT code. If that leaves no O or no metal, the most changed one is added, which is that within 4 Å whose 1s level the defect moves most, up or down. In, Ga and Zn count as bonded to O within 2.65, 2.35 and 2.5 Å, and to H within 2.45, 2.2 and 2.25, and H to O within 1.3.", "film's_making": "The film is modelled by 8 cubic, periodic and stoichiometric cells of 162 atoms, with no surface and no hydrogen of their own. A learned potential cooled each from a melt, at 10 K/ps from 1,900 to 700 K, at no pressure. r²SCAN relaxed the cells to zero pressure, though a cube keeps a shear stress of about 1 GPa, and aged them: it put a vacancy (neutral, and +2) or a proton at each O, or a hydride beside each metal atom, relaxed, undid that and relaxed again, and kept any form that was over 0.04 eV lower with no O–O or metal–metal bond. A wider search can still find lower ones. A sputtered or ALD film isn't made so, and its structure may differ.", "known_errors": "An initial-state shift can have the wrong sign beside a defect: in our first 450 or so defects, r²SCAN's hole added 0.4 to 1.0 eV at a hydroxyl, and took 0.3 to 1.0 eV from a metal with trapped electrons, 0.2 ± 0.1 from a hydride's metal and 0.1 ± 0.2 from an O beside a vacancy. Beside a charged defect that was alone, with no free carriers, the shifts would be roughly 0.2 eV higher for each positive charge and lower for each negative one, which can be 100% of them, and that isn't added. The few drawn atoms leave the zero of the shifts with a hole unsure by about 0.04 eV, or 8% of a shift of 0.5 eV. In five defects' cells, a cutoff of 600 eV or four k-points moved r²SCAN's shifts by at most 0.01 eV, or 2% of their mean size. Between gases, such shifts were within about 5% of those of PySCF with all electrons, though each metal had only two or three gases. No larger cell was tried, and no second code has repeated a film.", "lab_check": "Against hydroxyls' measured O 1s shifts in eight crystalline hydroxides and oxyhydroxides, r²SCAN's were 14% (0.16 eV) off on average, mostly too small, which passes our bar of 25%. LAK's and HSE06's were 12% off. In amorphous InGaZnO₄, ZnGa₂O₄ and ZnAl₂O₄, seven separations of O 1s from a metal's line, less the same in that metal's own oxide, were 92% (0.23 eV) off in r²SCAN, which misses that bar, though the sources themselves scatter by 0.1 to 0.3 eV. The shifts of metal–metal bonds in GaSe and InSe had the right sign and were 33% too small, but are too few for a test. No shift at a vacancy or a hydride was checked.", "series": "XPS shifts: added H atoms in amorphous Ga–Zn oxide (Ga:Zn = 1:1)", "cell": {"name": "cell 1, site 118", "atoms_with_no_defect": "Ga36 Zn36 O90", "side_Å": 12.61, "film's_density_g/cm³": 5.17}, "charge": "−1", "hydrogen_is": "a hydroxyl", "atoms_within_4_Å_of_the_defect_or_described_below,_by_their_numbers_in_this_cell,_xyz_in_Å": "H 162: 0.00 0.00 0.00; O 116: 0.85 0.14 0.46; O 142: -1.70 0.38 -0.79; Ga 35: -2.13 0.85 0.93; Ga 14: 1.92 -1.31 0.89; Zn 61: -0.42 1.66 -1.83; Zn 42: 0.88 1.76 1.69; O 72: -0.95 2.16 1.43; Zn 71: 1.91 1.62 -1.21; O 147: -1.84 -0.69 1.97; Zn 69: 1.54 -0.82 -2.24; O 114: 0.65 -2.34 1.74; Ga 19: -1.18 -2.36 1.47; Zn 49: -2.45 -1.29 -1.44; O 144: 2.77 -1.40 -0.78; O 118: -1.67 -2.73 -0.26; O 120: 2.26 2.57 0.54; O 146: 0.69 -2.56 -2.47; O 87: 1.35 1.08 3.39; O 126: 3.04 -0.88 2.27; O 159: -1.07 3.56 -1.36; O 139: -0.91 1.27 -3.67", "about_this_form": ["A wider search in r²SCAN has since found a lower form at this site and charge.", "Its H is bonded as at charge +1, and metals nearby trap the two further electrons. Except in Ga-rich films with no In, such forms nearly always lie over their site's form at +1 in HSE06, even with the Fermi level at the conduction edge."], "atoms": [{"line": "O 1s of atom 116", "is": "a hydroxyl's O", "neighbours_(and_how_many_O_each_metal_has)": "Ga at 1.85 Å (4 O), Zn at 2.03 Å (4 O), Zn at 2.47 Å (3 O); H at 0.977 Å", "from_the_defect_Å": 0.98, "in_the_perfect_film": "Ga at 1.94 Å (4 O), Zn at 2.05 Å (4 O), Zn at 2.09 Å (5 O), Zn at 2.10 Å (5 O)", "moved_from_there_Å": 1.1, "initial-state_shift_in_r²SCAN_eV": 0.31, "of_which_the_change_from_the_perfect_film_eV": 0.13, "shift_with_the_hole_eV": {"r²SCAN": 0.88, "LAK": 0.98, "HSE06": 0.86}}, {"line": "Zn 2p of atom 71", "is": "a metal with a share of the trapped electrons", "neighbours": "O at 2.02, 2.03 and 2.47 Å; nearest metal Zn at 2.41 Å", "from_the_defect_Å": 2.78, "in_the_perfect_film": "O at 1.99, 2.06, 2.09, 2.15 and 2.27 Å; nearest metal Zn at 2.81 Å", "moved_from_there_Å": 0.44, "s_electrons_gained_in_r²SCAN": 0.19, "initial-state_shift_in_r²SCAN_eV": 0.64, "of_which_the_change_from_the_perfect_film_eV": 0.03, "shift_with_the_hole_eV": {"r²SCAN": -0.14, "LAK": -0.14, "HSE06": -0.24}}, {"line": "Zn 2p of atom 61", "is": "a metal with a share of the trapped electrons", "neighbours": "O at 1.95, 2.06 and 2.08 Å; nearest metal Zn at 2.41 Å", "from_the_defect_Å": 2.5, "in_the_perfect_film": "O at 1.97, 2.00, 2.09, 2.10 and 2.43 Å; nearest metal Ga at 2.89 Å", "moved_from_there_Å": 0.59, "s_electrons_gained_in_r²SCAN": 0.11, "initial-state_shift_in_r²SCAN_eV": 0.08, "of_which_the_change_from_the_perfect_film_eV": 0.05, "shift_with_the_hole_eV": {"r²SCAN": -0.62, "LAK": -0.65, "HSE06": -0.71}}], "other_atoms_within_4_Å": {"columns": "the atom (and its neighbours), its distance from the defect in Å, its initial-state shift in r²SCAN, and the change in that from the perfect film, in eV", "rows": ["O 142 (GaZn2) 1.91 -0.22 0.09", "Ga 35 (4 O) 2.48 -0.44 -0.04", "Ga 14 (4 O) 2.49 0.27 -0.31", "Zn 42 (4 O) 2.59 -0.47 -0.77", "O 72 (GaZn2, was GaZn3) 2.76 -0.62 -0.48", "O 147 (Ga3) 2.78 0.19 -0.06", "Zn 69 (3 O, was 4 O) 2.84 0.67 0.37", "O 114 (Ga2Zn) 2.99 0.16 -0.23", "Ga 19 (4 O) 3.02 0.10 -0.09", "Zn 49 (4 O) 3.12 -0.15 0.04", "O 144 (Ga2Zn, was Ga2Zn2) 3.19 0.26 0.14", "O 118 (Ga2Zn) 3.21 0.00 -0.10", "O 120 (GaZn3) 3.46 0.12 -0.19", "O 146 (Ga2Zn) 3.62 0.27 -0.11", "O 87 (GaZn2) 3.81 -0.57 -0.20", "O 126 (Ga2Zn) 3.89 -0.01 -0.09", "O 159 (Ga2Zn2) 3.96 0.03 0.09", "O 139 (GaZn2) 3.99 -0.67 -0.42"]}, "initial-state_shifts_in_r²SCAN_of_the_cell's_89_O_other_than_a_hydroxyl's": {"mean_change_from_the_perfect_film_of_the_12_within_4_Å_eV": -0.13, "greatest_eV": {"here": 0.82, "at_the_same_sites_in_the_perfect_film": 0.8}, "number_over_+0.8_eV": {"here": 1, "at_the_same_sites_in_the_perfect_film": 1}}, "rough_addition_to_the_shifts_beside_the_defect_if_it_were_alone,_with_no_background_or_free_carriers,_as_a_point_charge_in_the_film's_calculated_static_permittivity_eV": -0.25, "mean_seconds_for_one_hole_on_16_vCPUs,_with_the_last_two_starting_from_r²SCAN's_orbitals": {"the start in PBEsol": 314, "r²SCAN": 437, "LAK": 394, "HSE06": 2829}, "run_times": ["r²SCAN ground state, with core levels and field gradients, in VASP, 2 runs (162 to 163 atoms): 476 to 800 s each on 16 vCPUs (AMD EPYC, Intel Xeon).", "single points with a core hole in r²SCAN, then LAK, then HSE06, in VASP, 3 runs (163 atoms): 3,749 to 4,309 s each on 16 vCPUs (AMD EPYC).", "LAK ground state, with core levels and field gradients, in VASP (163 atoms): 563 s on 16 vCPUs (Intel Xeon).", "HSE06 ground state, with core levels and field gradients, in VASP (163 atoms): 3,054 s on 16 vCPUs (AMD EPYC)."]}